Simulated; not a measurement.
{"formula": "Ti6IrZn", "space_group": "Pm-3", "property": "optical response and colour of a metal", "method": {"name": "r²SCAN", "program": "dft", "known_error": "In our tests on 21 metals, its reflectance near 633 nm missed the measured one by 4 percentage points in the median, but by 19 to 28 in copper, TiN and AuAl₂, and in an earlier test by 38 in VN."}, "notes": ["The spectrum is that of independent particles, without local fields or spin–orbit coupling. The free electrons' damping isn't calculated, but taken as 0.1 eV. The transitions between bands are smeared by 0.1 eV, and their lifetimes, which would smooth peaks and dips, are left out.", "A reflectance is a flat surface's at normal incidence, and the colour is that of its mirror reflection in daylight. They and ε are means over polarisations. The film is free-standing and has that mean ε, and the sunlight is AM1.5G. The sphere is far smaller than the wavelength, and a value for a range is a mean over photon energy. The dip is the lowest clear local minimum from 390 to 750 nm, and its place is only rough.", "These are the figures of the magnetic order that is given, and can change much with that order. The plasma energy and colour can be far off if the moments are false.", "The lowest plasmon is taken as the first energy at which ε₁ rises through zero with an ε₂ under 2, or under 5 if that zero is sharp. The strongest peak of energy loss can lie far higher. Over 8 eV ε₁ often grazes zero, so the plasmon can be many eV wide, and another zero could have counted. Its energy hasn't been tested against measurement.", "The remaining notes are on the crystal's structure and ground state.", "r²SCAN can give a metal moments that are too large, or that the real one lacks, and can choose the wrong order."], "caution": "The crystal's structure or ground state is in some doubt; see the notes after the results.", "structure": {"cell": {"a": 5.029}, "sites": [["Ti", "6f", 0.2499, 0, 0.5], ["Ir", "1a", 0, 0, 0], ["Zn", "1b", 0.5, 0.5, 0.5]], "relaxed_in": "r²SCAN", "starting_structure": "a calculated one from the Open Quantum Materials Database"}, "values": {"unscreened_plasma_energy_of_free_electrons_eV": 2.69, "lowest_plasmon_eV": 16.17, "interband_onset_eV": null, "reflectance_percent": {"450 nm": 52, "550 nm": 58, "633 nm": 63, "650 nm": 62}, "permittivity_at_633_nm": {"ε1": -7.0, "ε2": 25}, "dip_in_reflectance": {"wavelength_nm": 410, "reflectance_percent": 46}, "interband_ε2": {"0.5 eV": 78, "0.75 eV": 60, "1 eV": 51, "1.25 eV": 48, "1.5 eV": 37, "2 eV": 24, "3 eV": 12, "5 eV": 9.4}, "plasmonic_quality_−ε1/ε2_at_633_nm": 0.28, "colour_CIELAB": {"L*": 81, "a*": 1, "b*": 7, "C*": 7}, "sunlight_absorbed_by_an_opaque_piece_percent": 38, "daylight_through_a_10_nm_film_percent": 23, "absorption_of_a_small_sphere_in_water_um2_per_um3": {"400 to 700 nm": 16, "700 to 1350 nm": 3.7}, "mean_interband_ε2_from_800_to_2500_nm": 53}, "ground_state": {"method": "r²SCAN", "program": "dft", "energy_above_hull_meV_per_atom": 16, "magnetic_order": "ferromagnetic", "kind_of_order_is_decided_in_this_method": false}, "notes_on_the_results": {"notes": ["The mean ε₁ first rises through zero at 0.57 eV, but with an ε₂ of 73 that is too damped to count as a plasmon. The lowest zero that is sharp, or has little loss, is the plasmon at 16.17 eV.", "The mean ε₂ of the transitions between bands is already over 1 at 0.3 eV, the lowest energy that is looked at, so no onset is given. A clear window, in which it stays under 1 just above the plasmon, is looked for only where the plasmon lies under 5 eV.", "The absorption of a small sphere of it in water has no strong, clear peak between 0.5 and 5 eV, but rises to 55 μm² per μm³ by 5 eV. The sphere's plasmon needs ε₁ near −3.5 and a small ε₂.", "The remaining notes are on the crystal's structure and ground state.", "The magnetic order is undecided, since the lowest states are too close to rank with confidence."]}, "run_times": {"this_property": ["r²SCAN single point with independent-particle optics (8 atoms, 864 k-points, 127 bands, k·p interpolation between the k-points, spin-polarised): 2.5 min on 4 vCPUs (AMD EPYC)."]}}